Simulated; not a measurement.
{"property": "capture of carriers at a defect's level", "host": "monoclinic HfO₂", "formula": "HfO2", "space_group": "P2_1/c", "defect": "a vacancy of Hf next to an interstitial Li", "symbol": "v_Hf–Li_i", "level": "(-1/-2)", "series": ["Capture at the levels of v_Hf–Li_i in monoclinic HfO₂", "Capture at the (-1/-2) level of v_Hf in monoclinic HfO₂, alone and with a neighbouring defect", "Capture at the (-1/-2) level of Li_i in monoclinic HfO₂, alone and with a neighbouring defect"], "method": "Every value is calculated by DFT, and not measured, in our plane-wave PAW DFT code. Each is under its method's name: the screened hybrid HSE06; DD-r²SCAN, which is r²SCAN with a share of 1/ε∞ = 0.22 of unscreened exact exchange; the middle-range hybrid HISS; or plain r²SCAN, whose gap is too narrow. The cell has 144 sites, on r²SCAN's lattice, with one mean-value k-point and smooth cutoffs centred on 510 eV (HSE06 and HISS) and 540 eV (DD-r²SCAN and r²SCAN). Each charge's start came from a search of many sites, shapes and spins in r²SCAN and HSE06, on an earlier build. HSE06 relaxed those starts. To find two states that a downhill path joins, one charge's structure is then given the other charge and relaxed. Each method relaxed both states at those spins, and followed each along the line through the minima, with closed shells kept unpolarised. Lower electronic states were searched for at both minima's structures, and not at the other points. The points take a looser SCF tolerance than the default, which moved a test's energy by under 0.2 meV. Where the carrier leaves its orbital on the defect, the difference of the two curves is extended as a straight line. Levels have Kumagai and Oba's correction (Phys. Rev. B 89, 195205), and count from that method's own band edges. The ions beyond the cell are added, as a second vibration that a point charge displaces, to the relaxation energies, Huang–Rhys factors, light, barriers and cross-sections. Cross-sections follow Alkauskas, Yan and Van de Walle (Phys. Rev. B 90, 075202), on each method's anharmonic curves. All take HSE06's electron–phonon coupling with the bands within 26 meV of the edge, uncorrected for the cell's charge, and a point charge's Sommerfeld factor at HSE06's harmonic mean mass. That analysis is by our own code. There is no spin–orbit coupling, dispersion term, vibrational entropy or narrowing of the gap by vibrations.", "lab_check": {"result": "This kind missed most of the marks that were set before it was compared with measurements. Only its levels passed. The figures are HSE06's, mostly for Si, Ge and GaN, and no gate oxide or silicon nitride was checked.", "levels": "Passed in HSE06 and DD-r²SCAN, and missed in the other two. 55 of 57 were found, and missed by 0.13 eV on average (10% of the gap), and by up to 0.67. DD-r²SCAN's missed by 0.13, HISS's by 0.18 and r²SCAN's by 0.28. Differences within a host missed by 0.14 eV, which is 90% of their mean size, though those over 0.2 eV had the right sign in 93% of pairs. The only three in oxides (Ga₂O₃ and ZnO) were all about 0.4 eV too shallow (34 to 71% of their depth). HSE06's gaps of GaN and AlN are 8% too narrow, and the other hybrids' 5 to 16% too wide. Oxides' gaps may be further off.", "relaxation_energies": "Missed. 20 were too large by 0.17 eV on average (53% of the measured mean), as an offset and not a factor, and the other hybrids' were larger still. In GaN about 0.07 eV of that comes from how the measured ones are defined. Changes within a host were good to 28%, and those over 0.1 eV had the right sign in 96% of pairs. Ten phonon energies were 37% too low, largely as they leave out the ions beyond the cell.", "light": "Missed. All 16 energies were too low, by 0.45 eV on average (17%; DD-r²SCAN's missed by 12% and HISS's by 11%) and by up to 1.3 in ZnO, though changes over 0.2 eV within a host all had the right sign. Ten widths in GaN were within 11% on average, but their order was unreliable.", "cross_sections": "Missed badly. 30 of 44 got a value. The 16 that release under three times their relaxation energy were off by a median factor of 10, and by up to 10⁵. The other 14 were off by a median factor of about 6,000, and by up to 10¹⁰ or more, nearly all too low, as were all 7 at attractive centres.", "barriers": "Missed. The cross-sections' own had a value for only 11, which missed by 0.02 eV on average, or as much as their size. Of the 16 classical barriers on the curves, 8 were under 0.1 eV, and the rest were 0.12 to 2.3 eV. So a high barrier or a small cross-section here doesn't show that the real capture is slow."}, "known_error": "A random sample, of 69 levels of 25 defects, was repeated in HSE06 in a cell about twice as large, at one k-point. In gaps over 2 eV the levels moved by 0.3% of the gap on average, the relaxation energies by 1.5% of their mean and the barriers by 5% of theirs. In narrower gaps those were 1.3%, 7% and 27%, the last mostly in a few cases. Cross-sections typically moved under twofold, but at worst by over 10⁵ (in Ge). By the later, fuller set of those repeats, about one in nine distances between the minima, and one in seven Huang–Rhys factors, moved by 10% or more. Searching 26 crossings in all coordinates changed their barriers by about 20% of their mean, and lowered 5 by over 0.1 eV. In a small cell, VASP's HSE06 repeated 172 sums of the two relaxation energies to 0.3% of their mean in the wider gaps, and to 0.5% in the narrower. In one more it ended in another electronic state, and was 55% higher. A barrier that rests on an extended curve is rough. Searching 61 defects again, with three times the random moves, found a lower state at 7 of their 183 stable charges (4%).", "definitions": "Q is the mass-weighted distance along the straight line from the higher charge's minimum (x = 0) to the lower's (x = 1). A charge's relaxation energy is its energy at the other's structure above its own minimum. Its phonon energy is from the cell's curvature along Q about that minimum, and its Huang–Rhys factor counts the phonons in its relaxation. A barrier on the curves is the least classical energy at which the two states meet, with the carrier at its band's edge. Tunnelling or a crossing off the line can make a real activation energy far lower, and a repulsive centre's field adds to it. Marcus's is (released − λ)²/4λ, for the mean relaxation energy λ, where the two are within twofold. A capture is inverted if it releases more than the final charge's relaxation energy. Light's energies are vertical ones, between the level and that band's edge. They're given where they lie in the gap and both charges keep the carrier on the defect, and don't show that it glows. A width is at half height, for a Gaussian. It takes one vibration along the line for all those in the cell, and so is narrower than they would give wherever soft and stiff ones both take part. A cross-section is for direct capture by many phonons alone, into one final structure, and is the coefficient over √(3kT/m), with the density-of-states mass. It leaves out capture through excited or hydrogen-like states, other vibrations, Auger capture and light, so a real one can be far larger. The carrier is taken to be in its band, though many oxides trap holes by themselves. A host's atom between the sites, with an empty site beside it, has sometimes just swung aside by about 1 Å, with its bonds whole. A small v is a vacancy.", "notes_with_values_in_HSE06_unless_they_name_another_method": ["In this host HSE06 traps a hole with no defect, about 0.11 eV from its band's edge. So a defect binds one only by as much as its level is deeper than that.", "Some of these results are doubtful; see the notes after them."], "band_gap_eV": {"HSE06": 5.72, "DD-r²SCAN": 6.58, "HISS": 6.58, "r²SCAN": 4.59}, "level_above_valence_band_eV": {"HSE06": 2.08, "DD-r²SCAN": 2.26, "HISS": 2.6, "r²SCAN": 1.04}, "distance_between_the_minima_u½Å": {"HSE06": 6.86, "DD-r²SCAN": 6.76, "HISS": 6.75, "r²SCAN": 6.73}, "longest_move_of_an_atom_Å": {"HSE06": 0.9, "DD-r²SCAN": 0.84, "HISS": 0.83, "r²SCAN": 0.9}, "part_of_each_relaxation_energy_from_ions_beyond_the_cell_eV": 0.28, "states": [{"charge": -1, "net_spin_μB": 0, "structure_in_HSE06": "One Li lies 0.38 Å from a 7-fold site of Hf, with 5 O at 1.92 to 2.30 Å. Of the host's other atoms, these have drawn together: O–O from 2.79 to 1.45 Å. Of the host's other atoms, these have drawn apart: Hf–O from 2.14 to 2.99 Å.", "relaxation_is_a_rough_one_from_an_extended_curve_in": "HSE06, DD-r²SCAN and HISS", "relaxation_energy_eV": {"HSE06": 2.91, "DD-r²SCAN": 3.0, "HISS": 3.76, "r²SCAN": 1.47}, "phonon_energy_meV": {"HSE06": 94, "DD-r²SCAN": 92, "HISS": 99, "r²SCAN": 86}, "Huang_Rhys_factor": {"HSE06": 31.0, "DD-r²SCAN": 33.0, "HISS": 39.0, "r²SCAN": 17.0}}, {"charge": -2, "net_spin_μB": 1, "structure_in_HSE06": "One Li lies 0.43 Å from a 7-fold site of Hf, with 4 O at 1.92 to 2.44 Å.", "relaxation_energy_eV": {"HSE06": 3.97, "DD-r²SCAN": 4.28, "HISS": 4.39, "r²SCAN": 3.83}, "phonon_energy_meV": {"HSE06": 35, "DD-r²SCAN": 36, "HISS": 38, "r²SCAN": 34}, "Huang_Rhys_factor": {"HSE06": 110.0, "DD-r²SCAN": 110.0, "HISS": 110.0, "r²SCAN": 110.0}}], "electron_capture": {"reaction": "v_Hf–Li_i(-1) + e⁻ → v_Hf–Li_i(-2)", "centre": "repulsive", "energy_released_eV": {"HSE06": 3.64, "DD-r²SCAN": 4.32, "HISS": 3.98, "r²SCAN": 3.54}, "barrier_rests_on_an_extended_curve_in": "HSE06, DD-r²SCAN, HISS and r²SCAN", "barrier_on_the_curves_eV": {"HSE06": 0.03, "DD-r²SCAN": 0.0, "HISS": 0.05, "r²SCAN": 0.01}, "Marcus's_barrier_eV": {"HSE06": 0.0, "DD-r²SCAN": 0.03, "HISS": 0.0}, "doubts_on_the_cross_section": "In HSE06 and HISS the curves cross close to the minimum at which the coupling was taken, where a coupling that is linear in the move vanishes, so the cross-section may be off tenfold or more, mostly by being too small. The coupling was taken at a minimum beyond the stretch over which the curves follow one orbital, so it may be another orbital's.", "direct_multiphonon_cross_section_at_300_K_cm²": {"HSE06": 9.2e-20, "HISS": 7.9e-20}, "its_range_among_the_hybrids_in_decades": 0.1, "in_HSE06": {"coupling_eV_per_u½Å": 0.016, "coupling_taken_at": "v_Hf–Li_i(-1)", "Sommerfeld_factor_at_300_K": 0.009, "coefficient_at_300_K_cm³_per_s": 8.6e-13, "cross_section_cm²": {"150 K": 2.2e-20, "450 K": 1.8e-19}, "its_activation_energy_near_300_K_eV": 0.05}}, "hole_capture": {"reaction": "v_Hf–Li_i(-2) + h⁺ → v_Hf–Li_i(-1)", "centre": "attractive", "energy_released_eV": {"HSE06": 2.08, "DD-r²SCAN": 2.26, "HISS": 2.6, "r²SCAN": 1.04}, "barrier_rests_on_an_extended_curve_in": "HSE06 and r²SCAN", "Marcus's_barrier_eV": {"HSE06": 0.14, "DD-r²SCAN": 0.13, "HISS": 0.13}, "absorbed_light_that_frees_the_carrier_eV": {"DD-r²SCAN": 6.54}, "doubts_on_the_cross_section": "The coupling was taken at a minimum beyond the stretch over which the curves follow one orbital, so it may be another orbital's. An attractive centre often captures much faster through its hydrogen-like states.", "direct_multiphonon_cross_section_at_300_K_cm²": {"HSE06": 1.9e-20, "DD-r²SCAN": 1.6e-19, "HISS": 4.3e-24, "r²SCAN": 5.2e-22}, "its_range_among_the_hybrids_in_decades": 4.6, "in_HSE06": {"coupling_eV_per_u½Å": 0.0048, "coupling_taken_at": "v_Hf–Li_i(-1)", "Sommerfeld_factor_at_300_K": 30.0, "coefficient_at_300_K_cm³_per_s": 1.2e-13, "cross_section_cm²": {"150 K": "under 1e-24", "450 K": 2.5e-18}, "its_activation_energy_near_300_K_eV": 0.39}}, "agreement_between_methods": {"the_level_lies": {"in the gap's lower half": "HSE06, DD-r²SCAN, HISS and r²SCAN"}, "the_lower_barrier_on_the_curves_is": {"the electron's": "HSE06, DD-r²SCAN, HISS and r²SCAN"}, "the_electron's_capture_is": {"not inverted": "HSE06, HISS and r²SCAN", "inverted": "DD-r²SCAN"}, "the_hole's_capture_is": {"not inverted": "HSE06, DD-r²SCAN, HISS and r²SCAN"}, "range_of_λ_among_the_hybrids_as_percent_of_its_mean": 17}, "atoms_in_HSE06": {"orbital_that_takes_the_carrier": "By Löwdin's projections at x = 0.5 and one k-point, which can make like atoms differ, it has 40% on O5 (mostly p), 32% on O3 (mostly p) and 7% on O8 (mostly p), and 4% on the half of the atoms that is furthest from the defect.", "bonds_and_near_distances_that_change_most_Å_from_-1_to_-2": ["O5–O3 1.453 → 3.091", "Hf2–O3 2.993 → 2.053", "O5–Li1 2.297 → 2.678", "O4–Li1 2.205 → 2.563", "Hf4–O3 2.155 → 1.961", "Hf2–O9 2.045 → 2.207"], "columns": "atom | place at x = 0, in Å from the defect's middle | move to x = 1, in Å | moments at x = 0 and 1, in μB | Bader charges likewise", "nearest_atoms": ["Li1 | 0.00 0.00 0.00 | 0.15 0.18 -0.24 | 0.00 0.01 | 0.91 0.91", "O1 | 1.69 -0.82 0.41 | 0.01 0.09 0.01 | 0.00 0.03 | -1.34 -1.34", "O2 | -0.79 -1.18 -1.42 | 0.01 0.01 -0.02 | 0.00 0.00 | -1.40 -1.40", "O3 | 1.04 1.81 0.15 | 0.04 0.10 -0.80 | 0.00 0.01 | -0.74 -1.35", "O4 | -1.26 -1.25 1.31 | -0.01 -0.04 0.00 | 0.00 0.00 | -1.39 -1.37", "O5 | 0.94 1.41 1.55 | -0.31 -0.43 0.73 | 0.00 0.75 | -0.78 -0.85", "O6 | -1.22 1.51 -1.66 | -0.12 -0.01 -0.01 | 0.00 0.00 | -1.38 -1.39", "O7 | -1.75 1.57 1.18 | 0.03 0.01 -0.01 | 0.00 0.03 | -1.38 -1.38", "Hf1 | 2.40 -0.11 2.15 | 0.02 -0.03 0.07 | 0.00 0.01 | 2.75 2.75", "Hf2 | 0.23 2.55 -2.63 | 0.10 -0.07 0.16 | 0.00 0.00 | 2.74 2.75", "Hf3 | -0.57 2.56 2.63 | -0.05 0.03 0.04 | 0.00 0.00 | 2.77 2.76", "Hf4 | 2.82 2.96 -0.26 | -0.09 -0.04 -0.13 | 0.00 0.00 | 2.76 2.74", "O8 | 0.32 1.70 4.35 | -0.07 0.13 0.15 | 0.00 0.13 | -1.37 -1.30", "O9 | -0.34 3.99 -3.97 | 0.02 0.00 0.03 | 0.00 0.00 | -1.40 -1.41"]}, "curves_in_HSE06": {"columns": "x | Q in u½Å | the cell's energy in eV above its own minimum, of v_Hf–Li_i(-1) | of v_Hf–Li_i(-2). Brackets mark a point that the curve leaves out, as one charge's electrons are changing their state there or before it, and a dash one that wasn't obtained.", "points": ["-0.20 | -1.35 | 2.666 | –", "-0.16 | -1.07 | 1.448 | –", "-0.11 | -0.76 | 0.622 | –", "-0.08 | -0.56 | 0.310 | (4.330)", "0.00 | 0.00 | 0.000 | (3.689)", "0.12 | 0.86 | 0.396 | 2.372", "0.25 | 1.71 | 1.131 | 1.401", "0.38 | 2.57 | 1.826 | 0.905", "0.50 | 3.43 | 2.318 | 0.656", "0.62 | 4.28 | 2.522 | 0.481", "0.75 | 5.14 | 2.542 | 0.283", "0.88 | 6.00 | (2.505) | 0.088", "1.00 | 6.86 | (2.512) | 0.000", "1.17 | 8.00 | (2.774) | 0.233", "1.26 | 8.62 | (3.170) | 0.640", "1.36 | 9.32 | (3.961) | 1.452", "1.45 | 9.96 | (5.142) | 2.661"]}, "host_crystal": {"primitive_cell_Å": ["5.1136 0.0000 -0.0068", "0.0000 5.1816 0.0000", "-0.8647 0.0000 5.2237"], "supercell_matrix": [[-1, 2, -1], [1, 2, 1], [2, -1, -1]], "nearest_image_Å": 12.4, "means_over_directions_in_r²SCAN": {"optical_permittivity": 4.55, "static_permittivity": 17.6, "mean_longitudinal_optical_phonon_meV": 83}, "masses_of_one_band_and_valley_in_HSE06": {"electron": {"density_of_states": 1.6, "harmonic_mean": 1.3}, "hole": {"density_of_states": 3.1, "harmonic_mean": 2.7}}}, "notes_on_the_results": {"notes_with_values_in_HSE06_unless_they_name_another_method": ["At the other charge's structure v_Hf–Li_i(-1) has a lower electronic state than the one whose values are given: by 0.44 eV in r²SCAN (net spin 2 μB).", "This v_Hf–Li_i(-2) lies 0.02 eV above the lowest that was found at that charge. The level between the two charges' lowest states is at 2.06 eV from the valence band's edge.", "v_Hf–Li_i(-2) is never the lowest charge (a negative U), by at least 0.33 eV: -1 and -3 are equal at 1.73 eV from the valence band's edge.", "In HSE06, DD-r²SCAN, HISS and r²SCAN the carrier changes its orbital on the defect between the minima. The curves keep to one orbital, so barriers beyond that change are less sure.", "In HSE06, DD-r²SCAN and HISS an atom moves by over 0.6 Å, so one straight vibration describes the change only roughly.", "In r²SCAN the relaxation energy of v_Hf–Li_i(-1) is from a calculated point that the curves leave out, where the carrier has partly spread. The extended curve passes above it, at 2.19 eV, since the spreading lowers that point and the extension can overshoot, so the hole's barrier is rough.", "In r²SCAN a curve has a hump between the minima, so the straight line is a poor path, and its barriers, phonon energies and cross-sections may be far off."]}, "run_times": ["HSE06 relaxation and search for lower electronic states in our DFT code, 3 runs (144 atoms): 34 to 77 s each on one H100.", "HSE06 in our DFT code: both charges' relaxations, the points of both curves, and the searches for lower electronic states (144 atoms): 355 s on one H100.", "HSE06 relaxation of the perfect supercell, and band edges in the primitive cell, in our DFT code (144 atoms): 19 s on one H200.", "HSE06 electron–phonon couplings with the band edges in our DFT code (144 atoms): 69 s on one H100.", "DD-r²SCAN in our DFT code: both charges' relaxations, the points of both curves, and the searches for lower electronic states (144 atoms): 452 s on one H100.", "DD-r²SCAN relaxation of the perfect supercell, and band edges in the primitive cell, in our DFT code (144 atoms): 17 s on one H200.", "HISS in our DFT code: both charges' relaxations, the points of both curves, and the searches for lower electronic states (144 atoms): 444 s on one H100.", "HISS relaxation of the perfect supercell, and band edges in the primitive cell, in our DFT code (144 atoms): 49 s on one H200.", "r²SCAN in our DFT code: both charges' relaxations, the points of both curves, and the searches for lower electronic states (144 atoms): 1,588 s on 32 vCPUs (Intel Xeon 6975P-C).", "r²SCAN relaxation of the perfect supercell, and band edges in the primitive cell, in our DFT code (144 atoms): 20 s on 32 vCPUs (AMD EPYC)."]}